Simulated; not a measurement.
{"material": "amorphous SiO₂/largely crystalline HfO₂ with an oxide layer of 75% Be and 25% Th", "family": "dipole layers between amorphous silica and largely crystalline hafnia", "design": {"dopant": "Be", "codopant": "Th", "share": 25}, "added_cations_1e14_per_cm2": {"Be": 5.44, "Th": 1.81}, "method": "Learned potentials made this structure. NEP89 quenched the two films, and PET-MAD relaxed them, and then, with every mass set to 25 u, melted the middle of the stack at 5000 K, held it at 3200 K for 4.5 ps, cooled it to 1400 K in 9 ps and then to 100 K, and relaxed it. r²SCAN at 500 eV (PAW, Γ point, dipole correction) then relaxed it for up to 12 steps, towards 0.12 eV/Å. Atoms tagged 0 stayed where the potentials put them, and those tagged 2 moved as one body. The undoped stacks' and crystalline oxides' values were calculated beforehand in the DFT code, with the same PAW files. A threshold shift is the vacuum step of a blank, which is the same stack with a layer of HfO₂, less this stack's.", "check_against_measurements": "This method missed its check: for six elements, differences between mean shifts were 0.32 V off, where 0.25 was allowed and predicting no change gives 0.44. That supports a large change's direction, and not its size. The other quantities are unchecked. No measured shift was compared for Be. No measured shift was compared for Th.", "limits": "There is no silicon channel, gate metal or fixed charge, and the layer was put at the interface by hand. The potentials have no explicit long-range electrostatics. PET-MAD's energies favour large dipoles more than r²SCAN's do, so it probably exaggerates differences between layers. The slab's free faces can set its gap. The melt's height is fixed by an assumed volume for each oxide, which the added thickness mostly repeats.", "note": "This is one small glass. Its step scatters from glass to glass by 0.6 to 1.2 V, depending on the layer, so only the mean of many is a prediction. A state's shares are as the DFT code divides it among the atoms, and another division would give other shares.", "zero_of_the_shifts": "The blank only adds HfO₂ to HfO₂, which should shift nothing, yet its vacuum step lies 0.26 ± 0.05 V from that of the stack with no layer, for an unknown cause. So the zero of these shifts is unsure by about that much, and those from the blank were mostly more negative than the measured ones. This layer's mean shift is negative from the blank and positive from the stack with no layer, so the calculation doesn't show which way it moves a threshold.", "threshold_shift_of_all_cells_V": {"mean": -0.109, "standard_error": 0.065, "cells": 127, "mean_from_the_stack_with_no_layer": 0.157}, "r2SCAN": {"vacuum_step_hafnia_less_silica_eV": -1.784, "slab_gap_eV": 4.252, "highest_filled_state_shares": {"O": 0.93, "Si": 0.03, "Hf": 0.01, "Be": 0.03, "Th": 0.0}, "lowest_empty_state_shares": {"O": 0.4, "Si": 0.0, "Hf": 0.6, "Be": 0.0, "Th": 0.0}, "threshold_shift_V": 0.214, "largest_force_left_eV_per_angstrom": 0.173, "dopants": {"Be": {"effective_coordination_number": 3.13, "oxygen_bond_angstrom": 1.553, "share_of_its_oxygens_on_Si": 0.53, "share_of_its_oxygens_on_Hf": 0.59}, "Th": {"effective_coordination_number": 4.15, "oxygen_bond_angstrom": 2.201, "share_of_its_oxygens_on_Si": 0.14, "share_of_its_oxygens_on_Hf": 0.71}}, "Si_O_Si_bridges": 41, "oxygens_on_one_Si": 14, "O_O_bonds": 0}, "structure_from_the_learned_potentials": {"cell_angstrom": [10.5, 10.5, 28.0], "elements": "O Si Si O O Si Si O O Si O O O O O O Si Si O O O O O Si O O O O O Si O O Si Si Si O O O O O Si O Si O O Si O Si O O O O O O Si Si Si O Si O Si O O O O O Si Si Si O O O O O O O Hf O O Hf Hf O Hf O Hf O O Hf O O O Hf O O Hf O Hf O O Hf O O O O Hf O O O Hf Hf O O O Hf O Hf O Hf O O O Hf O Hf O Hf O O O Hf O O Hf O O Hf O Hf O O O Hf O O Be O Be O Be Th O Be O O Be O Th O O Be O O", "tags": "011101101001001000001100111100000101100011010011010001100011010011011000122121121211212112122221111211222212211222212111211221121211122122112122111111111111111111", "positions_angstrom": [[3.617, 1.126, 7.296], [0.135, 3.052, 10.734], [8.366, 1.531, 11.918], [8.385, 0.786, 10.453], [2.63, 7.328, 5.469], [6.892, 5.876, 11.658], [2.833, 1.89, 11.34], [6.095, 4.151, 5.706], [7.251, 6.644, 13.022], [1.507, 3.139, 6.092], [9.418, 0.23, 5.923], [1.902, 8.274, 9.839], [2.141, 4.634, 5.853], [0.182, 6.115, 5.915], [6.124, 2.842, 10.033], [10.441, 2.784, 5.759], [6.279, 2.517, 5.896], [1.749, 6.162, 6.245], [7.219, 9.412, 6.774], [8.988, 1.961, 7.846], [2.218, 10.028, 14.703], [9.423, 2.78, 11.805], [2.459, 2.173, 5.195], [8.832, 9.543, 6.875], [6.09, 4.49, 12.129], [4.265, 8.722, 10.861], [10.25, 7.11, 10.989], [1.79, 8.816, 12.209], [9.32, 8.074, 6.479], [2.61, 7.685, 8.565], [4.846, 8.746, 6.236], [6.202, 2.205, 7.495], [6.778, 5.261, 6.696], [8.583, 1.192, 14.848], [9.443, 6.507, 6.851], [0.113, 1.727, 9.76], [6.83, 1.962, 12.263], [1.699, 2.822, 7.687], [9.465, 6.393, 8.482], [7.808, 2.2, 5.444], [0.772, 7.497, 12.229], [5.777, 6.635, 10.809], [3.26, 8.761, 6.012], [1.757, 6.185, 12.315], [5.09, 1.649, 5.18], [9.194, 1.832, 6.221], [3.011, 1.558, 9.776], [2.519, 0.453, 15.942], [9.324, 9.931, 8.374], [8.165, 5.571, 10.714], [3.969, 6.852, 8.878], [2.619, 8.9, 7.49], [6.53, 4.688, 8.196], [1.652, 3.064, 11.412], [5.81, 3.0, 11.589], [3.077, 2.262, 8.323], [6.088, 8.315, 7.142], [6.265, 6.781, 6.652], [9.613, 5.946, 10.052], [10.44, 4.518, 10.091], [3.602, 1.123, 5.665], [2.565, 0.704, 12.306], [8.343, 5.433, 6.352], [1.749, 6.509, 7.852], [8.76, 0.734, 13.29], [5.938, 9.784, 15.155], [5.746, 3.326, 8.573], [9.326, 0.929, 9.092], [4.994, 7.686, 9.881], [5.972, 8.356, 8.775], [3.092, 10.142, 5.162], [4.138, 3.494, 8.423], [4.175, 6.099, 14.262], [0.229, 7.829, 20.814], [0.278, 9.58, 22.769], [6.557, 7.899, 17.268], [1.644, 9.579, 21.294], [3.387, 10.344, 17.204], [6.671, 2.704, 19.137], [6.893, 2.572, 21.313], [0.037, 7.851, 18.68], [5.481, 0.827, 20.824], [7.602, 2.721, 17.335], [3.68, 4.421, 17.132], [9.484, 4.323, 22.405], [8.999, 4.416, 17.046], [8.336, 9.576, 22.834], [10.347, 4.324, 18.743], [9.538, 5.548, 14.373], [8.004, 4.322, 21.026], [9.104, 7.804, 17.192], [6.893, 6.073, 21.312], [3.079, 9.577, 22.829], [8.338, 6.076, 22.834], [1.644, 2.578, 21.292], [6.605, 9.61, 19.174], [5.118, 7.644, 18.73], [4.119, 7.358, 16.833], [1.082, 4.078, 17.146], [6.896, 9.574, 21.308], [1.414, 9.746, 19.209], [4.134, 2.384, 18.706], [5.523, 2.572, 22.785], [5.477, 4.322, 20.826], [1.642, 6.079, 21.294], [2.759, 7.829, 21.01], [1.291, 5.964, 19.001], [8.007, 7.824, 21.021], [9.483, 7.825, 22.404], [5.132, 4.318, 18.713], [6.463, 4.357, 17.183], [5.478, 7.818, 20.826], [8.337, 2.572, 22.838], [9.485, 0.826, 22.403], [5.523, 6.07, 22.785], [0.018, 4.151, 15.37], [0.227, 4.327, 20.813], [5.014, 0.496, 18.782], [1.534, 3.63, 14.276], [9.397, 9.771, 18.714], [0.28, 2.578, 22.77], [2.639, 2.747, 17.387], [9.314, 6.067, 18.962], [4.226, 4.326, 22.407], [5.522, 9.574, 22.775], [2.503, 6.181, 17.237], [1.2, 6.106, 15.611], [2.761, 0.826, 21.008], [9.306, 2.363, 18.471], [4.226, 7.825, 22.407], [3.99, 6.028, 19.02], [6.573, 6.048, 19.131], [0.196, 0.859, 18.683], [2.757, 4.331, 21.01], [0.279, 6.076, 22.771], [7.87, 9.477, 17.444], [0.232, 0.832, 20.812], [4.227, 0.825, 22.405], [7.111, 1.863, 15.251], [1.374, 2.568, 19.167], [8.01, 0.825, 21.018], [7.836, 6.119, 17.461], [3.08, 2.577, 22.821], [3.08, 6.079, 22.826], [2.11, 10.028, 13.174], [6.394, 0.787, 17.28], [0.14, 6.708, 14.632], [10.492, 7.763, 13.598], [8.134, 6.154, 14.196], [2.996, 4.713, 13.198], [8.727, 10.493, 15.935], [2.626, 9.293, 18.209], [3.994, 9.269, 19.145], [7.348, 6.359, 15.482], [6.188, 0.662, 15.691], [1.713, 8.06, 17.584], [5.526, 7.662, 14.992], [4.189, 2.765, 11.874], [1.221, 1.04, 16.897], [2.748, 8.784, 10.959], [9.54, 2.414, 15.277], [3.303, 1.87, 15.711]]}, "structure_after_r2SCAN": {"cell_angstrom": [10.5, 10.5, 28.0], "elements": "O Si Si O O Si Si O O Si O O O O O O Si Si O O O O O Si O O O O O Si O O Si Si Si O O O O O Si O Si O O Si O Si O O O O O O Si Si Si O Si O Si O O O O O Si Si Si O O O O O O O Hf O O Hf Hf O Hf O Hf O O Hf O O O Hf O O Hf O Hf O O Hf O O O O Hf O O O Hf Hf O O O Hf O Hf O Hf O O O Hf O Hf O Hf O O O Hf O O Hf O O Hf O Hf O O O Hf O O Be O Be O Be Th O Be O O Be O Th O O Be O O", "tags": "011101101001001000001100111100000101100011010011010001100011010011011000122121121211212112122221111211222212211222212111211221121211122122112122111111111111111111", "positions_angstrom": [[3.617, 1.126, 7.296], [0.156, 2.996, 10.724], [8.422, 1.443, 11.925], [8.383, 0.772, 10.432], [2.63, 7.328, 5.469], [6.88, 5.801, 11.585], [2.851, 1.794, 11.311], [6.095, 4.151, 5.706], [7.305, 6.519, 12.954], [1.507, 3.139, 6.092], [9.418, 0.23, 5.923], [1.863, 8.249, 9.821], [2.141, 4.634, 5.853], [0.182, 6.115, 5.915], [6.159, 2.78, 10.006], [10.441, 2.784, 5.759], [6.279, 2.517, 5.896], [1.749, 6.162, 6.245], [7.219, 9.412, 6.774], [8.988, 1.961, 7.846], [2.283, 9.819, 14.621], [9.493, 2.687, 11.839], [2.459, 2.173, 5.195], [8.832, 9.543, 6.875], [6.015, 4.439, 12.043], [4.218, 8.694, 10.854], [10.161, 7.061, 10.989], [1.708, 8.762, 12.174], [9.32, 8.074, 6.479], [2.61, 7.685, 8.565], [4.846, 8.746, 6.236], [6.202, 2.205, 7.495], [6.778, 5.261, 6.696], [8.854, 1.017, 14.783], [9.443, 6.507, 6.851], [0.13, 1.687, 9.739], [6.904, 1.946, 12.29], [1.699, 2.822, 7.687], [9.465, 6.393, 8.482], [7.808, 2.2, 5.444], [0.7, 7.443, 12.215], [5.773, 6.632, 10.795], [3.26, 8.761, 6.012], [1.714, 6.164, 12.226], [5.09, 1.649, 5.18], [9.194, 1.832, 6.221], [3.024, 1.5, 9.744], [2.586, 0.226, 15.869], [9.324, 9.931, 8.374], [8.125, 5.455, 10.628], [3.969, 6.852, 8.878], [2.619, 8.9, 7.49], [6.53, 4.688, 8.196], [1.692, 2.995, 11.368], [5.848, 2.903, 11.56], [3.077, 2.262, 8.323], [6.088, 8.315, 7.142], [6.265, 6.781, 6.652], [9.59, 5.885, 10.029], [10.44, 4.468, 10.095], [3.602, 1.123, 5.665], [2.568, 0.602, 12.261], [8.343, 5.433, 6.352], [1.749, 6.509, 7.852], [8.81, 0.505, 13.212], [6.59, 9.47, 15.36], [5.746, 3.326, 8.573], [9.322, 0.921, 9.08], [4.988, 7.691, 9.872], [5.972, 8.356, 8.775], [3.092, 10.142, 5.162], [4.138, 3.494, 8.423], [4.253, 6.047, 14.074], [0.245, 7.56, 20.684], [0.294, 9.311, 22.639], [6.637, 7.543, 17.174], [1.66, 9.309, 21.164], [3.482, 10.071, 17.085], [6.713, 2.475, 19.062], [6.909, 2.303, 21.182], [0.067, 7.611, 18.531], [5.498, 0.558, 20.694], [7.664, 2.464, 17.289], [3.752, 4.184, 17.048], [9.5, 4.054, 22.274], [9.094, 4.133, 16.879], [8.353, 9.307, 22.704], [10.423, 4.06, 18.596], [9.612, 5.355, 14.2], [8.02, 4.052, 20.896], [9.162, 7.544, 16.994], [6.909, 5.804, 21.182], [3.096, 9.308, 22.698], [8.354, 5.807, 22.704], [1.66, 2.308, 21.161], [6.639, 9.349, 18.976], [5.164, 7.373, 18.614], [4.197, 7.086, 16.713], [1.181, 3.873, 17.011], [6.912, 9.305, 21.178], [1.46, 9.517, 19.081], [4.178, 2.128, 18.609], [5.539, 2.303, 22.655], [5.493, 4.052, 20.696], [1.659, 5.81, 21.164], [2.775, 7.56, 20.88], [1.343, 5.698, 18.891], [8.023, 7.555, 20.891], [9.499, 7.556, 22.274], [5.181, 4.066, 18.603], [6.531, 4.095, 17.088], [5.494, 7.548, 20.695], [8.353, 2.302, 22.708], [9.501, 0.556, 22.273], [5.54, 5.801, 22.655], [0.174, 4.003, 15.195], [0.243, 4.058, 20.682], [5.037, 0.232, 18.657], [1.817, 3.674, 14.184], [9.431, 9.468, 18.577], [0.296, 2.309, 22.64], [2.696, 2.52, 17.293], [9.372, 5.818, 18.808], [4.242, 4.057, 22.276], [5.538, 9.305, 22.645], [2.542, 5.932, 17.136], [1.151, 5.995, 15.6], [2.777, 0.557, 20.878], [9.36, 2.136, 18.4], [4.242, 7.556, 22.276], [4.033, 5.781, 18.934], [6.62, 5.765, 19.027], [0.192, 0.575, 18.537], [2.773, 4.061, 20.88], [0.295, 5.807, 22.64], [7.901, 9.186, 17.212], [0.248, 0.563, 20.682], [4.243, 0.556, 22.275], [7.378, 1.677, 15.198], [1.403, 2.316, 19.034], [8.026, 0.555, 20.888], [7.899, 5.816, 17.347], [3.096, 2.308, 22.691], [3.096, 5.81, 22.695], [2.093, 9.933, 13.121], [6.408, 0.692, 17.192], [0.124, 6.574, 14.588], [10.445, 7.678, 13.605], [8.199, 5.919, 14.072], [3.108, 4.73, 12.901], [9.037, 10.478, 16.034], [2.688, 9.044, 18.117], [4.032, 8.995, 19.046], [7.395, 6.015, 15.356], [6.504, 0.451, 15.654], [1.8, 7.81, 17.52], [5.663, 7.399, 14.961], [4.242, 2.605, 11.839], [1.303, 0.783, 16.819], [2.69, 8.748, 10.947], [9.912, 2.205, 14.916], [3.354, 1.639, 15.631]]}, "run_times": ["melt and quench of 2 cells with the learned potential PET-MAD, 64 runs (162 atoms): 2,350 to 7,315 s each on 4 vCPUs (AMD EPYC, Intel Xeon).", "r²SCAN relaxation, 128 runs (162 atoms): 141 to 1,270 s each on 16 vCPUs (AMD EPYC, Intel Xeon).", "HSE06 single point, 4 runs (162 atoms): 645 to 1,052 s each on 16 vCPUs (AMD EPYC, Intel Xeon)."]}